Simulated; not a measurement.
{"formula": "Cu2FeGeS4", "space_group": "Pmn2_1", "property": "altermagnetism and spin splitting", "method": {"name": "r²SCAN", "program": "dft", "known_error": "Its classing of a given order agreed with a second analysis for all 137 antiferromagnets in our tests, so it is as sure as the calculated order and structure."}, "notes": ["In the calculated order, spins are opposed in half of the Fe–Fe pairs at 5.27 Å and in all at 6.16 Å. The real crystal's pattern can be another.", "The remaining notes are on the crystal's structure and ground state.", "r²SCAN can choose the wrong magnetic order, or give one to a crystal that really has none."], "caution": "The crystal's structure or ground state is in some doubt; see the notes after the results.", "values": {"is_altermagnet": false, "largest_spin_moment_within_a_sphere_μB": 3.21, "best_other_order_less_best_altermagnet_meV_per_magnetic_atom": -6.6}, "measured": ["Measured on Cu2FeGeS4 (I-42m): ordered moment 3.5 μB (for Fe, give or take 0.3, at 4.2 K, by neutron diffraction, on a powder).", "Measured on FeCu2GeS4 (I-42m): ordered moment 3.5 μB (for Fe, 4.2 K, powder neutron diffraction)."], "structure": {"cell": {"a": 7.473, "b": 6.416, "c": 6.164}, "sites": [["Cu", "4b", 0.2492, 0.1719, 0], ["Fe", "2a", 0, 0.3385, 0.4906], ["Ge", "2a", 0, 0.6688, 0.993], ["S", "2a", 0, 0.3386, 0.8689], ["S", "2a", 0, 0.6736, 0.3602], ["S", "4b", 0.2541, 0.1636, 0.37]], "relaxed_in": "r²SCAN", "starting_structure": "a calculated one from the Open Quantum Materials Database"}, "ground_state": {"method": "r²SCAN", "program": "dft", "energy_above_hull_meV_per_atom": 9, "magnetic_order": "antiferromagnetic"}, "notes_on_the_results": {"notes": ["It isn't an altermagnet, since a translation takes one spin's atoms to the other's, which makes the two spins' bands the same at every k-point. Of the orders that were searched, the best altermagnet lies 6.6 meV per Fe higher. That compares the best order of each sort on the structure and k-points of the search's rougher runs, and so leaves out what each gains by relaxing.", "The remaining notes are on the crystal's structure and ground state.", "The crystal lies 9 meV per atom above another structure of this formula, a measured one (COD 9012061) in space group I-42m.", "Without a U, the gap in r²SCAN of a compound with moments on an open d shell can be several times too narrow."]}}